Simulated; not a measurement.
{"formula": "Rb2BiPuO6", "space_group": "Fm-3m", "property": "electric field gradients and quadrupole couplings", "method": {"name": "r²SCAN+U (U = 1 eV on Pu)", "program": "dft", "known_error": "In our tests on 74 crystals, none a known magnet or with a U, 83 quadrupole couplings lay typically 10% from the measured ones, but small ones can be far off, and in four salts with nearly degenerate d orbitals Fe's Mössbauer splittings were mostly 1.6 to 3 times too large."}, "notes": ["The gradients are for atoms at rest. Vzz is the tensor's principal value of largest size. A coupling is the size of eQVzz/h, for the isotope's tabulated quadrupole moment Q (Stone, IAEA, INDC(NDS)-0833, 2021).", "Spin–orbit coupling is left out, which can move the gradients at and beside Bi and Pu. In our tests it moved some heavy elements' by next to nothing, and Bi's in Bi₂Se₃ by over half.", "The gradients are those of the magnetic state, whose order, uneven filling of the orbitals or slight distortion can give a site a gradient or an asymmetry that the structure's symmetry forbids. Where it makes a site's atoms differ, the largest is given. An NQR line leaves out the hyperfine field of that order, which would split it.", "The remaining notes are on the crystal's structure and ground state.", "With spin–orbit coupling a gap in r²SCAN+U is usually too narrow, so it needn't be nearer the real one than the gap without.", "r²SCAN+U can choose the wrong magnetic order, or give one to a crystal that really has none."], "caution": "The crystal's structure or ground state is in some doubt; see the notes after the results.", "structure": {"cell": {"a": 8.679}, "sites": [["Rb", "8c", 0.25, 0.25, 0.25], ["Bi", "4a", 0, 0, 0], ["Pu", "4b", 0.5, 0.5, 0.5], ["O", "24e", 0.2673, 0, 0]], "relaxed_in": "r²SCAN+U (U = 1 eV on Pu)", "starting_structure": "a calculated one from the Alexandria database"}, "values": {"sites": {"Rb": {"Vzz_1e21_V_per_m2": 0.0}, "Bi": {"Vzz_1e21_V_per_m2": null}, "Pu": {"Vzz_1e21_V_per_m2": null}, "O": {"Vzz_1e21_V_per_m2": 8.31, "asymmetry": 0.0, "Vzz_axis": "along ⟨100⟩ (towards a neighbouring Pu)", "isotope": "17O", "quadrupole_coupling_size_MHz": 5.15, "highest_NQR_line_MHz": 1.54}}}, "ground_state": {"method": "r²SCAN+U", "program": "dft", "energy_above_hull_meV_per_atom": 20, "magnetic_order": "antiferromagnetic"}, "notes_on_the_results": {"notes": ["In 10²¹ V/m², Vzz comes out as −1.08 (asymmetry 0.00) at Bi. That isn't given as a value, since this run lacks the harder PAW data that we use for that element.", "In 10²¹ V/m², Vzz comes out as +0.32 (asymmetry 0.00) at Pu. That isn't given as a value, since the f shell may be partly filled, and this calculation can't be relied on for which of its orbitals are filled.", "Among the atoms of O, Vzz lies along 3 different directions.", "By Löwdin's projections, O's p orbital along the axis of Vzz holds 1.45 electrons, and the two across it 1.69 each on average. These counts move charge from anions to cations, so they compare only between sites with like neighbours, and to about 0.03 electron. In our tests such counts followed large changes of a gradient, but not always those of about 10%.", "The remaining notes are on the crystal's structure and ground state.", "The ground state's moments on plutonium are the spins alone, without the orbital moments that spin–orbit coupling brings. The real moments on plutonium, and their order, may be quite different, or they may vanish.", "The electrons with a U may settle in several states, and this is the lowest that a search found in this cell."]}, "run_times": {"this_property": ["r²SCAN+U single point with electric field gradients (20 atoms, 108 k-points, spin-polarised): 17 s on 16 vCPUs (AMD EPYC).", "r²SCAN+U single point (20 atoms, 108 k-points, spin-polarised): 18 s on 16 vCPUs (AMD EPYC).", "Together these used 9.3 vCPU-minutes."]}}